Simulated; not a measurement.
{"formula": "InSb4Te7", "space_group": "P-3m1", "property": "relaxed structure and formation energy", "method": {"name": "r²SCAN+rVV10", "program": "dft", "known_error": "On layered crystals in our tests, it missed measured formation enthalpies by 0.08 eV per atom and volumes by 1.9% on average. Its competing phases and elements may have used any of our builds. Put on one zero, their energies agreed within 0.13 meV per atom in nine of ten, but about one magnetic run in fifty ended in another state."}, "notes": ["The values with spin–orbit coupling rest on a further run, with no atom moved. All the others leave it out.", "The hull is built from a list of measured and predicted phases of these elements, in the same method. Most of those were relaxed by a learned potential and then loosely by DFT, which in a few left the potential's cell as it was.", "The states at the Fermi level are averaged over about 0.1 eV.", "A label such as Sb1 counts that element's sites, in the structure's order.", "The formation energy is relative to fcc In, rhombohedral Sb and trigonal Te.", "Our list of phases has no other structure of this formula, so none was compared."], "structure": {"cell": {"a": 4.285, "c": 24.292}, "sites": [["In", "1a", 0, 0, 0], ["Sb", "2d", "1/3", "2/3", 0.1569], ["Sb", "2d", "1/3", "2/3", 0.4185], ["Te", "1b", 0, 0, 0.5], ["Te", "2c", 0, 0, 0.2271], ["Te", "2d", "1/3", "2/3", 0.6515], ["Te", "2d", "1/3", "2/3", 0.925]], "relaxed_in": "r²SCAN+rVV10", "before_relaxation": {"source": "a calculated one from the Alexandria database", "space_group": "P-3m1", "cell": {"a": 4.356, "c": 24.234}, "sites": [["In", "1a", 0, 0, 0], ["Sb", "2d", "1/3", "2/3", 0.1586], ["Sb", "2d", "1/3", "2/3", 0.4183], ["Te", "1b", 0, 0, 0.5], ["Te", "2c", 0, 0, 0.2286], ["Te", "2d", "1/3", "2/3", 0.652], ["Te", "2d", "1/3", "2/3", 0.9235]]}}, "values": {"formation_energy_eV_per_atom": -0.167, "energy_above_hull_meV_per_atom": 19, "cohesive_energy_eV_per_atom": 2.78, "band_gap_eV": 0.0, "states_at_fermi_level_per_eV_per_atom": 0.26, "unenhanced_sommerfeld_coefficient_mJ_per_K2_per_mol_of_atoms": 0.61, "density_g_per_cm3": 6.43, "volume_Å3_per_atom": 32.18, "magnetic_order": "none", "formation_energy_with_spin_orbit_eV_per_atom": -0.159, "band_gap_with_spin_orbit_eV": 0.0, "states_at_fermi_level_with_spin_orbit_per_eV_per_atom": 0.27, "dimensions_of_bonding": 2, "is_polar": false, "nearest_neighbours_Å": {"Sb–Te": 3.0, "In–Te": 3.07}, "neighbours": {"In": "6 Te at 3.07 Å [InTe₆ octahedron]", "Sb1 and Sb2": "6 Te at 3.00 to 3.17 Å [SbTe₆ octahedron, angles 85 to 92°]", "Te1": "6 Sb at 3.17 Å", "Te2 and Te3": "3 Sb at 3.00 Å", "Te4": "3 In at 3.07 Å and 3 Sb at 3.17 Å"}, "lowest_mixture_of_other_formulas": [{"formula": "Sb2Te3", "space_group": "R-3m", "share_of_atoms": 0.556, "formation_energy_eV_per_atom": -0.128, "structure_is_from": "the Materials Project"}, {"formula": "Sb8Te9", "space_group": "R-3m", "share_of_atoms": 0.236, "formation_energy_eV_per_atom": -0.115}, {"formula": "In2Te3", "space_group": "Cc", "share_of_atoms": 0.208, "formation_energy_eV_per_atom": -0.42, "structure_is_from": "our own calculations"}], "energy_above_that_mixture_meV_per_atom": 19}, "notes_on_the_results": {"notes": ["DFT reaches this structure both by itself and after a learned potential has taken the relaxation's first steps. No distortion of lower symmetry was looked for, except any that an order of spins or orbitals brings, so the crystal may be unstable against one.", "Through its 6 Te, In shares edges with 6 In and 6 Sb, and corners with 6 Sb. Through its 6 Te, Sb1 shares edges with 3 In and 6 Sb, and corners with 3 In. Through its 6 Te, Sb2 shares edges with 9 Sb, and corners with 3 Sb (Sb–Te–Sb 180°).", "The strongest bonds, judged by their lengths, form layers, and the shortest contact between those is Te–Te at 3.85 Å.", "The relaxed crystal is itself among the listed phases, one from Alexandria.", "No moments survive from a start with parallel spins."]}, "run_times": {"relaxation_and_ground_state": ["The learned potential PET-MAD, first guess at the structure, which DFT may not use (12 atoms): 14 s on 4 vCPUs (AMD EPYC).", "r²SCAN+rVV10 single point, 3 runs (12 atoms): from 11 s to 13 s (both of those: 27 k-points, spin-polarised) on 4 vCPUs (AMD EPYC), summing to 35 s.", "r²SCAN+rVV10 single point (12 atoms, 144 k-points, spin-polarised, light settings): 9 s on 16 vCPUs (AMD EPYC).", "r²SCAN+rVV10 relaxation, 4 runs (12 atoms): from 8 s (36 k-points, 5 steps) to 15 s (288 k-points, 4 steps) on 16 vCPUs (AMD EPYC), summing to 47 s.", "r²SCAN+rVV10 single point with band energies (12 atoms, 144 k-points, bands at 77 k-points): 10 s on 16 vCPUs (AMD EPYC).", "r²SCAN+rVV10 single point with density of states (12 atoms, 98 k-points, 784-point k-mesh for the density of states): 12 s on 16 vCPUs (AMD EPYC).", "r²SCAN+rVV10+SOC single point with density of states (12 atoms, 98 k-points, 784-point k-mesh for the density of states): 42 s on 16 vCPUs (AMD EPYC).", "Together these used 35 vCPU-minutes."]}}